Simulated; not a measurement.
{"formula": "K2PdBr4F2", "space_group": "C2/m", "property": "relaxed structure and formation energy", "method": {"name": "r²SCAN+rVV10", "program": "our DFT code"}, "notes": ["A learned potential took the relaxation's first steps, and DFT finished it. No distortion of lower symmetry was looked for, except any that an order of spins or orbitals brings, so the crystal may be unstable against one.", "The hull is built from a list of measured and predicted phases of these elements, in the same method. Most of those were relaxed by a learned potential and then loosely by DFT, which in a few left the potential's cell as it was.", "In our tests the cohesive energies of 22 transition metals missed by 0.4 eV per atom on average, and a compound carries its elements' errors in proportion.", "The formation energy is relative to bcc K, fcc Pd (ferromagnetic in r²SCAN+rVV10, unlike the real metal; the moments lower that metal by about 10 meV per Pd atom), solid Br₂ and F₂ molecules.", "Our list of phases has no other structure of this formula, so none was compared."], "caution": "Some of these results are doubtful; see the notes after them.", "values": {"formation_energy_eV_per_atom": -1.483, "energy_above_hull_meV_per_atom": 49, "cohesive_energy_eV_per_atom": 3.04, "band_gap_eV": 0.67, "gap_is_direct": false, "least_direct_gap_eV": 1.21, "density_g_per_cm3": 3.97, "volume_Å3_per_atom": 25.2, "magnetic_order": "none", "dimensions_of_bonding": 3, "is_polar": false, "nearest_neighbours_Å": {"Pd–F": 1.95, "Pd–Br": 2.47, "K–F": 2.66}, "neighbours": {"K": "1 F at 2.66 Å and 8 Br (2 at 3.40, 4 at 3.42 and 2 at 3.45 Å) [2 more F at 3.55 Å]", "Pd": "2 F at 1.95 Å (180° apart) and 4 Br at 2.47 Å [PdF₂Br₄ octahedron]", "Br": "1 Pd at 2.47 Å and 4 K (1 at 3.40, 2 at 3.42 and 1 at 3.45 Å)", "F": "1 Pd at 1.95 Å and 1 K at 2.66 Å"}, "shortest_distances_of_other_pairs_Å": {"K–Pd": 3.82}, "lowest_mixture_of_other_formulas": [{"formula": "K2PdBr6", "space_group": "P4/mnc", "share_of_atoms": 0.667, "formation_energy_eV_per_atom": -1.112, "structure_is_by_analogy": true}, {"formula": "K2PdF6", "space_group": "P-3m1", "share_of_atoms": 0.333, "formation_energy_eV_per_atom": -2.372, "structure_is_from": "the Materials Project"}], "energy_above_that_mixture_meV_per_atom": 49}, "structure": {"cell": {"a": 11.47, "b": 7.066, "c": 7.037, "beta": 127.31}, "sites": [["K", "4i", 0.2504, 0, 0.8117], ["Pd", "2a", 0, 0, 0], ["Br", "8j", 0.036, 0.2464, 0.2799], ["F", "4i", 0.208, 0, 0.1438]], "relaxed_in": "r²SCAN+rVV10", "before_relaxation": {"source": "a calculated one, made by putting other elements into a structure from the Materials Project or the Crystallography Open Database and relaxing it with the learned potential PET-OMat", "space_group": "C2/m", "cell": {"a": 11.746, "b": 7.308, "c": 7.245, "beta": 124.6}, "sites": [["K", "4i", 0.2484, 0, 0.8036], ["Pd", "2a", 0, 0, 0], ["Br", "8j", 0.0356, 0.2408, 0.2717], ["F", "4i", 0.1982, 0, 0.1203]]}}, "repeats": [{"of": "relaxation and ground state", "report": ["VASP relaxed K₂PdBr₄F₂ again in r²SCAN+rVV10, from our DFT code's structure but with its own starting spins, with VASP's own PAW files and energies of the elements. Our DFT code's values are in brackets.", "It has space group C2/m, with a = 11.471 Å (11.470 Å), b = 7.068 Å (7.066 Å), c = 7.039 Å (7.037 Å), β = 127.28° (127.31°), and no atom shifted by more than 0.002 Å within the cell.", "Formation energy: −1.489 eV per atom (−1.483).", "Volume: 25.23 Å³ per atom (25.20).", "Gap: 0.66 eV (0.67)."], "run_times": {"this_calculation": ["The learned potential PET-OMat, finite-difference Hessian to precondition DFT's relaxation (9 atoms): 8 s on 4 vCPUs (Intel Xeon)."]}}], "notes_on_the_results": {"notes": ["With a gap as narrow as this crystal's, r²SCAN+rVV10 can put the wrong valley lowest, as it does in Ge.", "No moments survive from a start with parallel spins.", "The band gap is indirect, from Γ to the zone-boundary point k = (0.5, 0.5, −0.5). The least direct gap lies at the zone-boundary point k = (1, 0, 0). Here k is in the reciprocal axes of the conventional cell.", "In our tests on compounds of Rh, Ir, Pd, Pt or Au with oxygen or a halogen, so narrow a gap in r²SCAN+rVV10 was typically 45 to 65% narrower than HSE06's, which may itself be too wide."], "on_the_method": {"known_error": "On compounds with a large volume per atom in our tests, it missed measured formation enthalpies by 0.06 eV per atom and volumes by 1.7% on average. Its competing phases and elements may have used any of our builds. Put on one zero, their energies agreed within 0.13 meV per atom in nine of ten, but about one magnetic run in fifty ended in another state."}}, "run_times": {"relaxation_and_ground_state": ["The learned potential PET-MAD, first guess at the structure, which DFT may not use (9 atoms): 9 s on 4 vCPUs (Intel Xeon).", "Our DFT code, r²SCAN+rVV10 single point (9 atoms, 48 k-points, spin-polarised): 17 s on 4 vCPUs (Intel Xeon).", "Our DFT code, r²SCAN+rVV10 single point, 2 runs (9 atoms, 192 k-points): 4 to 7 s each on 16 vCPUs.", "Our DFT code, r²SCAN+rVV10 relaxation (9 atoms, 72 k-points, 6 steps): 12 s on 16 vCPUs (Intel Xeon).", "Our DFT code, r²SCAN+rVV10 single point with band energies (9 atoms, 105 k-points, bands at 150 k-points): 5 s on 16 vCPUs (AMD EPYC).", "Our DFT code, r²SCAN+rVV10 single point with band energies (9 atoms, 105 k-points, bands at 17 k-points): 18 s on 4 vCPUs (Intel Xeon).", "Together these used 10 vCPU-minutes."]}}